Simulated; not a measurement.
{"formula": "C12H12O3", "space_group": "P-1", "property": "effective masses", "method": {"name": "r²SCAN+rVV10 without spin–orbit coupling or phonons, as the bare bands' conductivity masses, averaged over each edge's carriers at 300 K", "program": "The DFT code and BoltzTraP2 26.3.1"}, "notes": ["A carrier's mass is the harmonic mean over directions.", "The distance to the next band is the least at one k-point, among the states within 0.1 eV of the edge.", "A density-of-states mass gives the effective density of states at 300 K, and can lie under the conductivity mass where a band isn't parabolic.", "Coordinates of k are in the reciprocal axes of the conventional cell.", "The remaining notes are on the crystal's structure and ground state.", "In a crystal of molecules, the gap in r²SCAN+rVV10 was typically 35 to 45% narrower than by G₀W₀ in our tests."], "structure": {"cell": {"a": 7.395, "b": 8.467, "c": 8.456, "alpha": 104.87, "beta": 110.91, "gamma": 93.04}, "sites": [["C", "2i", 0.0004, 0.2513, 0.0037], ["C", "2i", 0.0336, 0.9024, 0.6505], ["C", "2i", 0.0624, 0.8899, 0.1501], ["C", "2i", 0.0834, 0.0393, 0.7986], ["C", "2i", 0.1173, 0.5326, 0.3271], ["C", "2i", 0.1623, 0.1646, 0.4481], ["C", "2i", 0.1883, 0.3306, 0.0813], ["C", "2i", 0.2438, 0.4884, 0.2221], ["C", "2i", 0.2594, 0.9607, 0.251], ["C", "2i", 0.3093, 0.0971, 0.3989], ["C", "2i", 0.3352, 0.2722, 0.0012], ["C", "2i", 0.4627, 0.728, 0.8655], ["H", "2i", -0.0035, 0.5896, 0.2568], ["H", "2i", 0.1087, 0.7005, 0.9472], ["H", "2i", 0.0541, 0.4252, 0.3495], ["H", "2i", 0.1491, 0.8541, 0.6118], ["H", "2i", 0.2022, 0.2684, 0.5667], ["H", "2i", 0.2074, 0.6227, 0.4533], ["H", "2i", 0.3726, 0.906, 0.2129], ["H", "2i", 0.3787, 0.7929, 0.937], ["H", "2i", 0.3871, 0.6029, 0.7895], ["H", "2i", 0.4612, 0.1513, 0.4787], ["H", "2i", 0.4565, 0.374, 0.868], ["H", "2i", 0.4772, 0.7968, 0.7769], ["O", "2i", 0.2751, 0.0979, 0.8963], ["O", "2i", 0.3346, 0.3669, 0.8887], ["O", "2i", 0.3898, 0.5876, 0.254]], "relaxed_in": "r²SCAN+rVV10", "starting_structure": "a measured one from the Crystallography Open Database"}, "values": {"electron_mass_mₑ": 3.7, "electron_masses_by_direction_mₑ": {"at 13° from [111]": 1.9, "at 14° from [01−1]": 4.8, "at 17° from a": 12}, "electron_density_of_states_mass_mₑ": 4.1, "effective_density_of_conduction_states_at_300_K_per_cm3": 2.1e+20, "conduction_bottom_at": "Γ", "distance_to_the_next_conduction_band_eV": 0.25, "hole_mass_mₑ": 5.6, "hole_masses_by_direction_mₑ": {"at 15° from the normal to the ab plane": 3.2, "at 8° from b": 6.9, "at 14° from a": 13}, "hole_density_of_states_mass_mₑ": 4.8, "effective_density_of_valence_states_at_300_K_per_cm3": 2.6e+20, "valence_top_at": "zone-boundary point k = (0.5, 0, −0.5)", "distance_to_the_next_valence_band_eV": 0.22}, "ground_state": {"method": "r²SCAN+rVV10", "program": "dft", "energy_above_hull_meV_per_atom": 193, "magnetic_order": "none"}, "notes_on_the_results": {"notes": ["The remaining notes are on the crystal's structure and ground state.", "Its volume ends 7% smaller than in the measured structure from which it began. The calculation leaves out thermal and zero-point expansion."], "on_the_method": {"known_error": "We have no test on crystals of molecules or on bands as narrow as its electrons' and holes', whose masses depend strongly on the functional, and whose real carriers often hop as small polarons."}}, "run_times": {"this_property": ["r²SCAN+rVV10 single point with band energies, 5 runs (54 atoms, 3×3×3 k-mesh): from 10 s (bands at 14 k-points) to 39 s (bands at 320 k-points) on 16 vCPUs (Intel Xeon), summing to 1.8 min.", "BoltzTraP2, band interpolation and Boltzmann transport (54 atoms, 5 bands, 338 irreducible k-points): 4 s on 4 vCPUs (AMD EPYC).", "Together these used 30 vCPU-minutes."]}}